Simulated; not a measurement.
{"formula": "Rb3Tl3HgF8", "space_group": "R-3m", "property": "Bader charges", "method": {"name": "r²SCAN, with Bader's analysis of the density", "program": "our DFT code", "known_error": "In our tests on over 100 crystals, our DFT code's and VASP's mean charges of an element differed by 0.01 e in the median, and by about 0.3 e at most, in perchlorates, where our DFT code's match a calculation with all the electrons."}, "notes": ["Sites are numbered by element in the order of the structure's list, and are given only where an element's atoms differ by 0.05 e or more.", "A Bader charge is not an oxidation state: in a salt it's usually smaller, and in an alloy it also counts how the atoms share the space.", "Our own script averages the atoms' charges, and gives any maximum of the density on a bond between two like atoms of a non-metal or metalloid to those atoms.", "The values leave out spin–orbit coupling.", "The remaining notes are on the crystal's structure and ground state.", "Without spin–orbit coupling, the gap in r²SCAN of a halide of Tl or Pb is typically about 10% too narrow."], "structure": {"cell": {"a": 7.855, "c": 19.058}, "sites": [["Rb", "9d", 0.5, 0, 0.5], ["Tl", "9e", 0.5, 0, 0], ["Hg", "3b", 0, 0, 0.5], ["F", "6c", 0, 0, 0.2499], ["F", "18h", 0.1399, 0.8601, 0.571]], "relaxed_in": "r²SCAN", "starting_structure": "a calculated one from the Alexandria database"}, "values": {"mean_charges_e": {"Rb": 0.89, "Tl": 0.84, "Hg": 1.26, "F": -0.81}, "charges_of_unlike_sites_e": {"F1": -0.85, "F2": -0.79}, "mean_basin_volumes_Å3": {"Rb": 25.5, "Tl": 29.9, "Hg": 18.6, "F": 16.3}}, "ground_state": {"method": "r²SCAN", "program": "our DFT code", "energy_above_hull_meV_per_atom": 59, "magnetic_order": "none"}, "notes_on_the_results": {"notes": ["The basins leave out 7% of the cell, where the density is under 0.001 electrons per bohr³."]}, "run_times": {"this_property": ["Our DFT code, r²SCAN single point with Bader charges (15 atoms, 5×5×5 k-mesh): 36 s on 4 vCPUs (Intel Xeon)."]}}